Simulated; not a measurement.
{"formula": "PtCu6Ga2", "space_group": "C2/c", "property": "Bader charges", "method": {"name": "r²SCAN, with Bader's analysis of the density", "program": "our DFT code", "known_error": "In our tests on over 100 crystals, our DFT code's and VASP's mean charges of an element differed by 0.01 e in the median, and by about 0.3 e at most, in perchlorates, where our DFT code's match a calculation with all the electrons."}, "notes": ["Sites are numbered by element in the order of the structure's list, and are given only where an element's atoms differ by 0.05 e or more.", "A Bader charge is not an oxidation state: in a salt it's usually smaller, and in an alloy it also counts how the atoms share the space.", "Our own script averages the atoms' charges, and gives any maximum of the density on a bond between two like atoms of a non-metal or metalloid to those atoms.", "Electrons between the atoms, as in an electride, count as an atom's unless the density has a maximum there.", "The values leave out spin–orbit coupling."], "structure": {"cell": {"a": 9.525, "b": 8.892, "c": 6.668, "beta": 125.59}, "sites": [["Pt", "4e", 0, 0.177, 0.25], ["Cu", "8f", 0.0446, 0.3686, 0.9675], ["Cu", "8f", 0.1047, 0.0946, 0.6945], ["Cu", "8f", 0.2296, 0.1524, 0.1361], ["Ga", "8f", 0.1864, 0.4088, 0.4331]], "relaxed_in": "r²SCAN", "starting_structure": "a calculated one from the Alexandria database"}, "values": {"mean_charges_e": {"Pt": -1.01, "Cu": 0.01, "Ga": 0.47}, "charges_of_unlike_sites_e": {"Cu1": -0.04, "Cu2": 0.1, "Cu3": -0.02}, "mean_basin_volumes_Å3": {"Pt": 18.9, "Cu": 11.9, "Ga": 12.2}}, "ground_state": {"method": "r²SCAN", "program": "our DFT code", "energy_above_hull_meV_per_atom": 68, "magnetic_order": "none"}, "run_times": {"this_property": ["Our DFT code, r²SCAN single point with Bader charges (18 atoms, 392 k-points): 78 s on 16 vCPUs (Intel Xeon)."]}}